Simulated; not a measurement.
{"formula": "Sc2PoS2", "space_group": "Immm", "property": "refractive index and optical absorption", "method": {"name": "r²SCAN with spin–orbit coupling, by independent particles, with the shift that would give HSE06's gap without the coupling, and without excitons, local fields or phonons", "program": "dft", "known_error": "In our tests it missed 15 measured gaps of compounds of Tl, Pb or Bi by 0.4 eV on average, mostly too low, and eight refractive indices were 4% too high."}, "notes": ["Each transition is smeared by 0.1 eV, which limits how well an onset is placed.", "The remaining notes are on the crystal's structure and ground state.", "Nearly all the compounds of Po from which the hull is built are copies of like elements' compounds, so a missing competing phase is likelier than usual.", "The ground state's two gaps alone don't show whether spin–orbit coupling has inverted the bands.", "Without spin–orbit coupling, the gap in r²SCAN+rVV10 of a compound of Pb, Bi or Po can be far wider than the real one, as it is in PbTe and Bi₂Te₃.", "With spin–orbit coupling a gap in r²SCAN+rVV10 is usually too narrow, unless the bands are inverted, so it needn't be nearer the real one than the gap without."], "values": {"refractive_index_at_long_wavelengths": 3.11, "electronic_permittivity": 9.68, "refractive_index_at_589_nm": 3.5, "refractive_index_at_589_nm_by_polarisation": {"along a": 3.92, "along b": 3.18, "along c": 3.62}, "birefringence_at_long_wavelengths": 0.658, "birefringence_at_589_nm": 0.738, "abbe_number": null, "onset_of_direct_absorption_at_1_per_μm_eV": 1.49, "onset_above_band_gap_eV": 0.73, "onset_of_direct_absorption_at_10_per_μm_eV": 1.75, "direct_absorption_at_589_nm_per_μm": 34, "efficiency_of_an_ideal_solar_cell_0.5_μm_thick_by_direct_absorption_percent": 13.3}, "structure": {"cell": {"a": 3.941, "b": 5.076, "c": 12.798}, "sites": [["Sc", "4i", 0, 0, 0.1737], ["Po", "2b", 0, 0.5, 0.5], ["S", "4j", 0.5, 0, 0.3029]], "relaxed_in": "r²SCAN+rVV10", "starting_structure": "a guess, made by putting other elements into another crystal's structure, with its cell estimated from like compounds, by learned potentials and a fit to DFT's volumes"}, "ground_state": {"method": "r²SCAN+rVV10", "program": "dft", "energy_above_hull_meV_per_atom": 36, "magnetic_order": "none"}, "notes_on_the_results": {"notes": ["Every transition is moved up by 0.51 eV, which without the coupling would make the least direct gap 1.60 eV, as in HSE06. The coupling narrows r²SCAN's least direct gap by 0.29 eV, to 0.80 eV, which the shift makes 1.31 eV. It narrows r²SCAN's band gap by 0.29 eV, and the same change turns the 1.05 eV in HSE06 into 0.76 eV.", "Some polarisation reaches 1 per μm at 1.39 eV, and at 1.60 eV all of them do, a spread of 0.21 eV. By axis, it is first reached at 1.60 eV along a, 1.39 eV along b and 1.49 eV along c.", "Up to 8 eV, the mean ε₂, smoothed by 0.1 eV, has peaks of 11 at 2.1 eV, 9.8 at 2.7 eV and 7.9 at 4.6 eV.", "Light of 589 nm lies above the direct gap, so the index there is the real part of a complex one, which we haven't tested and which can change fast with the wavelength. The mean index doesn't rise from 656 nm to 486, where it is 4.16 and 3.28, so it has no Abbe number.", "Sunlight (AM1.5G) offers 56.9 mA/cm² above the band gap of 0.76 eV, of which a film 500 nm thick on a mirror, with no reflection at its front, absorbs 31.0 by direct transitions. With only the radiative loss of a perfect absorber with that gap, a film's efficiency would be 13.3%. With so indirect a gap a real film also absorbs with a phonon's help, as silicon does, and could be far more efficient.", "Without the coupling, by the same functional and shift, absorption would reach 1 per μm at 1.67 eV, which is 0.62 eV above its band gap of 1.05 eV; the spread between polarisations would be 0.14 eV; at 589 nm the absorption would be 14 per μm and the index 4.03; a film's efficiency would be 16.3%."]}, "run_times": {"this_property": ["r²SCAN single point, 2 runs (5 atoms): 6 s (72 k-points) and 11 s (320 k-points) on 4 vCPUs (Intel Xeon).", "r²SCAN single point with band energies, 3 runs (5 atoms, 200 k-points): from 7 s (bands at 11 k-points) to 18 s (bands at 185 k-points) on 4 vCPUs (Intel Xeon), summing to 33 s.", "HSE06 single point with band energies (5 atoms, 144 k-points, bands at 5 k-points): 23 s on 16 vCPUs (Intel Xeon).", "r²SCAN+SOC single point with band energies (5 atoms, 144 k-points, with a search for the band edges over many further k-points): 20 s on 16 vCPUs (AMD EPYC).", "r²SCAN+SOC ground state and band symmetries (5 atoms, 8×8×8 k-mesh): 40 s on 16 vCPUs (Intel Xeon).", "r²SCAN+SOC single point with independent-particle optics (5 atoms, 384 k-points, 10,368-point k-mesh for the optics, 68 empty bands): 19 min on 16 vCPUs (Intel Xeon).", "r²SCAN single point with independent-particle optics (5 atoms, 384 k-points, 10,368-point k-mesh for the optics, 34 empty bands): 96 s on 16 vCPUs (Intel Xeon).", "r²SCAN single point with independent-particle optics (5 atoms, 240 k-points, 34 empty bands, k·p interpolation between the k-points): 2.8 min on 4 vCPUs (Intel Xeon).", "Together these used 6.1 vCPU-hours."]}}